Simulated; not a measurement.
{"formula": "Y5Ir2Sn", "space_group": "I4/mcm", "property": "orbital make-up of the electronic states", "method": {"name": "r²SCAN, with Löwdin's projections of the states", "program": "our DFT code", "known_error": "In our tests on 61 crystals, our DFT code and VASP agreed within 0.05 eV on a centre and 1 point on a share nine times in ten, but another choice of orbitals often changes a share by 10 to 60% of itself, and typically moves a centre by 0.1 eV, or by 0.3 for an early metal's d and 0.7 for a metal's p."}, "notes": ["Our DFT code projects the states on free atoms' orbitals, made orthogonal by Löwdin's method, and our own script averages over energy, so counts and shares are approximate.", "The values leave out spin–orbit coupling."], "caution": "The crystal's structure or ground state is in some doubt; see the notes after the results.", "values": {"filled_shells": null, "shares_at_the_fermi_level_percent": null}, "structure": {"cell": {"a": 7.731, "c": 13.682}, "sites": [["Y", "4c", 0, 0, 0], ["Y", "16l", 0.1596, 0.6596, 0.1337], ["Ir", "8h", 0.3609, 0.8609, 0], ["Sn", "4a", 0, 0, 0.25]], "relaxed_in": "r²SCAN", "starting_structure": "a calculated one from the Alexandria database"}, "ground_state": {"method": "r²SCAN", "program": "our DFT code", "energy_above_hull_meV_per_atom": 27, "magnetic_order": "ferromagnetic", "kind_of_order_is_decided_in_this_method": false}, "notes_on_the_results": {"notes": ["A run for this analysis departs from the ground state's: a moment differs by 0.42 μB. So one of the two isn't converged, or they are in different states. For that reason its figures, which follow, don't count as the crystal's values. Filled states per atom, of the shells that this analysis covers, with their centre, and in brackets their mean energies around the 10% and the 90% mark: Y 4d, 2.0 electrons at −2.14 eV (−4.22 to −0.21); Ir 5d, 8.1 electrons at −2.68 eV (−3.54 to −1.66); Sn 5s, 1.4 electrons at −7.58 eV (−7.85 to −5.53); Sn 5p, 3.3 electrons at −2.10 eV (−3.58 to −0.77). Energies are from the Fermi level, and states are counted down to −12 eV, or −17 for Y 4d, Sn 5s and Sn 5p. A shell may have gaps between its marks, and a little weight in a distant band can pull either one far out. The d shell of Y is wide enough to take in part of its neighbours' states, so its count can be too high.", "A run for this analysis departs from the ground state's: a moment differs by 0.42 μB. So one of the two isn't converged, or they are in different states. For that reason its figures, which follow, don't count as the crystal's values. States at the Fermi level, per eV and per atom of each element: Y 4d 0.988, Ir 5d 0.345, Sn 5s 0.012 and Sn 5p 0.454. So the states there are 68% Y 4d, 9% Ir 5d, 6% Sn 5p and 17% in other orbitals. The d shell of Y is wide enough to take in part of its neighbours' states, so its share can be too high. All the states, of both spins, per eV and atom: 0.913 at the Fermi level. Below it they average 0.917 over 0.3 eV and 0.492 over 1.5 eV, and above it 0.981 and 0.915. Within 1.5 eV of the Fermi level, and averaged over about 0.1 eV, that density is highest (1.30) at +1.10 eV. It is lowest (0.100) at −1.15 eV.", "The remaining notes are on the crystal's structure and ground state.", "The magnetic order is undecided, since the lowest states are too close to rank with confidence. DFT often gives a metal weak moments that the real one lacks, so this one's may not be real."]}, "run_times": {"this_property": ["Our DFT code, r²SCAN single point with density of states, 2 runs (16 atoms, 10×10×10 k-mesh for the density of states, spin-polarised): 92 s (6×6×6 k-mesh) and 3.0 min (8×8×8 k-mesh) on 16 vCPUs (AMD EPYC)."]}}